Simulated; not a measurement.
{"formula": "MnGe2F6", "space_group": "P2_1/c", "property": "surface energy and band edges", "of": {"face": "(0 1 1)", "termination": "half a plane of F, with Ge at 0.45 Å, half a plane of F at 1.27 Å and GeF at 2.05 Å beneath it as cut"}, "method": {"name": "r²SCAN+U (U = 1.7 eV on Mn) on a slab, with HSE06 for the band edges that are marked so", "program": "dft", "known_error": "Magnets with a gap are untested, and on ten faces of other crystals ionisation energies were on average 0.8 eV too low in r²SCAN and 0.4 eV off in HSE06, and up to 1.7 and 1.1 too low. No slab in those tests had a U."}, "notes": ["The slab was started in the crystal's magnetic order, and no other was tried at the face.", "The band edges are the crystal's own, and leave out the face's states in the gap.", "The moments are sizes, for each element's outermost atoms, however deep those lie. Each is within a sphere whose radius is about 0.4 of its atom's shortest bond, so a change in that bond at the face changes the value by that alone.", "The cut isn't flat, but goes round some atoms.", "The cut breaks 3.4 Mn–F (2.14 Å) bonds per nm², for the two new faces together.", "With a U, the d or f electrons at a face may have several states, and no other was sought.", "The slab is bare and stoichiometric. A learned potential (PET-OMat) chose its cut and starting positions, from which r²SCAN+U relaxed it, with its middle held. A reconstruction may have been missed.", "The remaining notes are on the crystal's structure and ground state.", "In our tests on five chlorides and bromides, the gap in r²SCAN with a U was up to 1.5 eV too narrow. We have tested no fluoride, whose gap may be several eV too narrow.", "r²SCAN+U can choose the wrong magnetic order, or give one to a crystal that really has none."], "caution": "The crystal's structure or ground state is in some doubt; see the notes after the results.", "values": {"surface_energy_J_per_m2": 0.18, "ionisation_energy_eV": 6.79, "electron_affinity_eV": 2.44, "ionisation_energy_hse06_eV": 7.27, "electron_affinity_hse06_eV": 2.07, "gap_at_face_eV": 4.14, "filled_surface_states_above_valence_top_eV": 0.2, "tensile_surface_stress_averaged_over_directions_N_per_m": 0.1, "outer_atoms_move_out_from_slab_middle_A": {"F": -0.52}, "moment_within_spheres_of_topmost_atoms_μB": {"Mn": 4.22}, "their_moment_within_spheres_in_the_crystal_μB": {"Mn": 4.28}}, "structure": {"cell": {"a": 5.07, "b": 5.927, "c": 10.871, "beta": 114.17}, "sites": [["Mn", "2a", 0, 0, 0], ["Ge", "4e", 0.3469, 0.1218, 0.3456], ["F", "4e", 0.2415, 0.2132, 0.1667], ["F", "4e", 0.2378, 0.096, 0.887], ["F", "4e", 0.2825, 0.7626, 0.6087]], "relaxed_in": "r²SCAN+U (U = 1.7 eV on Mn)", "starting_structure": "a guess, made by putting other elements into another crystal's structure, and relaxing or resizing it with learned potentials", "slab": {"atoms": 72, "thickness_A": 20.4, "surface_cell": {"a": 5.07, "b": 11.57, "gamma": 93.1}}}, "ground_state": {"method": "r²SCAN+U", "program": "dft", "energy_above_hull_meV_per_atom": 44, "magnetic_order": "antiferromagnetic"}, "notes_on_the_results": {"notes": ["The remaining notes are on the crystal's structure and ground state.", "The crystal's relaxation moved far from the starting structure."]}, "run_times": {"this_property": ["The learned potential PET-OMat, first guess at the structure, which DFT may not use (18 atoms): 13 s on 4 vCPUs (AMD EPYC).", "The learned potential PET-OMat, screening and relaxations of candidate slabs, 4 runs: from 2.3 min (at most 96 atoms, 1 face) to 9.5 min (at most 96 atoms, 14 faces) on 16 vCPUs (AMD EPYC), summing to 19 min.", "r²SCAN+U relaxation in a fixed cell, 6 runs (spin-polarised, cell with vacuum): from 59 s (54 atoms, 6 k-points, 7 steps) to 1.9 min (54 atoms, 8 k-points, 9 steps) on 16 vCPUs (AMD EPYC), summing to 8.5 min.", "r²SCAN+U single point, 12 runs (spin-polarised): from 6 s (18 atoms, 40 k-points) to 61 s (72 atoms, 12 k-points, cell with vacuum) on 16 vCPUs (AMD EPYC), summing to 7.1 min.", "r²SCAN+U single point with band energies, 3 runs (bands at 22 k-points, spin-polarised, cell with vacuum): from 2.1 min (54 atoms, 12 k-points) to 3.4 min (72 atoms, 12 k-points) on 16 vCPUs (AMD EPYC), summing to 7.9 min.", "r²SCAN+U single point with band energies, 2 runs (18 atoms, bands at 1 k-point, spin-polarised): 15 s (16 k-points) and 22 s (24 k-points) on 4 vCPUs (AMD EPYC).", "HSE06 single point with band energies (18 atoms, 16 k-points, bands at 5 k-points, spin-polarised): 34 s on 16 vCPUs (AMD EPYC).", "HSE06 single point, 3 runs (6 k-points, spin-polarised, cell with vacuum): from 3.3 min (36 atoms) to 4.7 min (54 atoms) on 16 vCPUs (AMD EPYC), summing to 12 min.", "Together these used 15 vCPU-hours.", "These runs were for 3 cuts of its faces together."]}}